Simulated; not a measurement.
{"formula": "Na3ZrF8", "space_group": "Cmcm", "property": "electric field gradients and quadrupole couplings", "method": {"name": "r²SCAN", "program": "dft", "known_error": "In our tests on 74 crystals, none a known magnet or with a U, 83 quadrupole couplings lay typically 10% from the measured ones, but small ones can be far off, and in four salts with nearly degenerate d orbitals Fe's Mössbauer splittings were mostly 1.6 to 3 times too large."}, "notes": ["The gradients are for atoms at rest. Vzz is the tensor's principal value of largest size. A coupling is the size of eQVzz/h, for the isotope's tabulated quadrupole moment Q (Stone, IAEA, INDC(NDS)-0833, 2021). A site's number counts its element's sites in the structure's order.", "The gradients are those of the magnetic state, whose order, uneven filling of the orbitals or slight distortion can give a site a gradient or an asymmetry that the structure's symmetry forbids. Where it makes a site's atoms differ, the largest is given. An NQR line leaves out the hyperfine field of that order, which would split it.", "The remaining notes are on the crystal's structure and ground state.", "Where the moments lie on non-metals, the gap in r²SCAN can be far narrower than a hybrid functional's.", "r²SCAN can choose the wrong magnetic order, or give one to a crystal that really has none."], "caution": "Some of these results are doubtful; see the notes after them.", "values": {"sites": {"Na1": {"Vzz_1e21_V_per_m2": 1.6, "asymmetry": 0.4, "Vzz_axis": "along b", "isotope": "23Na", "quadrupole_coupling_size_MHz": 4.02, "highest_NQR_line_MHz": 2.06}, "Na2": {"Vzz_1e21_V_per_m2": -1.18, "asymmetry": 0.54, "Vzz_axis": "along b (towards a neighbouring F)", "isotope": "23Na", "quadrupole_coupling_size_MHz": 2.96, "highest_NQR_line_MHz": 1.55}, "Zr": {"Vzz_1e21_V_per_m2": -2.55, "asymmetry": 0.38, "isotope": "91Zr", "quadrupole_coupling_size_MHz": 10.9, "highest_NQR_line_MHz": 3.17}, "F1": {"Vzz_1e21_V_per_m2": 25.9, "asymmetry": 0.01}, "F2": {"Vzz_1e21_V_per_m2": 2.84, "asymmetry": 0.52}, "F3": {"Vzz_1e21_V_per_m2": 1.94, "asymmetry": 0.29}, "F4": {"Vzz_1e21_V_per_m2": 2.39, "asymmetry": 0.86}}}, "structure": {"cell": {"a": 7.337, "b": 14.229, "c": 7.096}, "sites": [["Na", "4c", 0, 0.079, 0.25], ["Na", "8g", 0.2316, 0.3908, 0.25], ["Zr", "4c", 0, 0.6431, 0.25], ["F", "8f", 0, 0.0628, 0.5611], ["F", "8f", 0, 0.3669, 0.0349], ["F", "8g", 0.195, 0.741, 0.25], ["F", "8g", 0.2003, 0.5454, 0.25]], "relaxed_in": "r²SCAN", "starting_structure": "a guess, made by putting other elements into another crystal's structure, and relaxing or resizing it with learned potentials"}, "ground_state": {"method": "r²SCAN", "program": "dft", "energy_above_hull_meV_per_atom": 56, "magnetic_order": "antiferromagnetic"}, "notes_on_the_results": {"notes": ["Where the asymmetry is near 1, Vzz's sign and axis say little."]}, "run_times": {"this_property": ["r²SCAN single point with electric field gradients (24 atoms, 120 k-points, spin-polarised): 47 s on 16 vCPUs (Intel Xeon)."]}}